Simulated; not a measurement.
{"fragment": "CH2N", "formula": "CH2N", "face": "Ru(0001)", "about": "Part of a network of reactions for the thermal atomic layer deposition of Ru on itself. The slab was cut from the crystal at rev-vdW-DF2's lattice (a = 2.711, c = 4.276 Å), and is 6.4 Å thick, with its lowest 50% of atoms held. In rev-vdW-DF2's tests of this slab with Cl, CO and an adatom, a finer k-mesh than the energies' moved an energy of adsorption by up to 0.01 eV (0.5%), a wider cell (where the site was the same) by 0.01 eV (0.6%), and more held layers by 0.07 eV (3.3%), where the percentages are of those energies' mean size.", "method": "Plane-wave PAW DFT. rev-vdW-DF2 made the structures and vibrations, from starts that learned potentials proposed, and r²SCAN+rVV10, optB88-vdW and RPBE are single points on those structures. optB88-vdW is close kin to rev-vdW-DF2, so their agreement shows little, and RPBE has no dispersion, so it binds large fragments too weakly. A star marks what is adsorbed. Each fragment is alone in its cell on a clean face, where a film that grows is crowded and rough. Energies are electronic, with no zero-point energy unless they say so. The slab is Ru64, with its lowest 32 atoms held, in a cell of 1.02 nm² by 22.5 Å, with a dipole correction. Its k-mesh is 2×2 shifted for structures and 3×3 shifted for energies, which are extrapolated from a Gaussian smearing of 0.2 eV. Each energy had a search for lower electronic states. rev-vdW-DF2's also tested for a magnet, and the other methods have spin only where it found one. Free molecules and solids were relaxed in rev-vdW-DF2 too, in cells and meshes of their own, and each method has one cutoff for them and the slab. Atoms count as bonded within 1.22 times the sum of their covalent radii plus 0.1 Å, and hollows of different stacking aren't told apart. Wavenumbers are with the slab held still, so by the reduced mass the stretch of a bond to one of its atoms is too low, by up to about half where that atom is much the lighter.", "search": "The learned potential PET-MAD relaxed 40 starts, which were made by docking it at random sites. It then tried 16 changes to the lowest. Another learned potential relaxed 96 more starts. DFT relaxed 2 of the proposed structures.", "known_errors": ["Against 9 binding energies of H, O and small molecules on Ru, Rh and Ir, derived from measurements, the mean absolute error was 0.33 eV (29% of the mean size) in rev-vdW-DF2, 0.49 (43%) in r²SCAN+rVV10, 0.33 (29%) in optB88-vdW and 0.29 (25%) in RPBE. In rev-vdW-DF2, all of them were too strong. RPBE's error is mostly that of NH₃ and two alkanes, which it binds too weakly or not at all. In rev-vdW-DF2, 7 differences between them of over 0.2 eV (0.61 on average) were 25% off, and 100% had the right sign. So rev-vdW-DF2 missed our pass mark (0.2 eV and 25%, with differences under 50% off and 85% right in sign). Trends between faces are barely tested. No measured case had a halogen, a precursor or a large ligand, or was on Mo or a compound.", "A random 75 early fragments were searched again, about three times as hard and from another seed. In rev-vdW-DF2 that found a state over 0.1 eV lower (3% of a mean formation energy) in 6 of them, by at most 0.8 eV. The larger ones among them had had about 50 to 65 starts on PET-MAD, where later ones have 112."], "formation_energy_eV": {"reaction": "CH4(g) + NH3(g) → CH2N* + 2.5 H2(g)", "rev-vdW-DF2": 0.42, "r²SCAN+rVV10": 0.5, "optB88-vdW": 0.44, "RPBE": 1.29, "range": "0.87 eV, 131% of their mean size (0.08 eV without RPBE)", "signs": "agree"}, "in_rev-vdW-DF2": {"bonded": "C to 1 Ru; N to 3 Ru", "bonds_to_the_slab_Å": {"C1–Ru(s)": [2.21], "N4–Ru(s)": [2.01, 2.01, 2.07]}, "own_bonds_Å": {"C1–H2": 1.09, "C1–H3": 1.09, "C1–N4": 1.37}, "bader_charge_e": -0.63, "bader_charges_e": {"C1": 0.31, "H2": 0.06, "H3": 0.06, "N4": -1.06}, "work_function_eV": {"clean": 5.3, "with_it": 4.95}, "d_band_centre_of_the_bonded_atoms_when_clean_eV": -1.46, "largest_move_of_a_slab_atom_Å": 0.12, "wavenumbers_cm-1": "178 253 387 427 449 638 874 1080 1205 1422 2986 3080", "poses_and_their_eV_above_it_on_the_structures_mesh": [["C to 1 Ru; N to 3 Ru", 0.0], ["C to 1 Ru; N to 3 Ru", 0.25]], "structure_Å": "C1 0.00 0.00 2.17; H2 0.93 0.21 2.70; H3 -0.93 0.21 2.70; N4 0.00 -1.04 1.27; Ru(s) -0.01 0.64 0.05; Ru(s) -1.44 -1.79 0.08; Ru(s) 1.42 -1.79 0.08"}, "run_times": ["a search for a fragment's poses with the learned potential PET-MAD (68 atoms): 89 s on 16 vCPUs (AMD EPYC).", "relaxations with a learned potential, and not DFT (68 atoms): 16 s on one shared H100.", "rev-vdW-DF2 relaxation of a slab, 3 runs (64 to 68 atoms): 29 to 53 s each on 16 vCPUs (AMD EPYC).", "rev-vdW-DF2 single point on a slab, with a search for lower electronic states, 3 runs (64 to 68 atoms): 16 to 310 s each on 16 vCPUs (AMD EPYC).", "r²SCAN+rVV10 single point on a slab, with a search for lower electronic states, 2 runs (64 to 68 atoms): 115 to 130 s each on 16 vCPUs (AMD EPYC).", "optB88-vdW single point on a slab, with a search for lower electronic states, 2 runs (64 to 68 atoms): 32 to 58 s each on 16 vCPUs (AMD EPYC).", "RPBE single point on a slab, with a search for lower electronic states, 2 runs (64 to 68 atoms): 24 to 33 s each on 16 vCPUs (AMD EPYC).", "rev-vdW-DF2 force constants of an adsorbate by finite differences in the DFT code (68 atoms): 260 s on 16 vCPUs (AMD EPYC)."]}